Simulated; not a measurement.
{"formula": "Ag2RhF8", "space_group": "C2/m", "property": "orbital make-up of the electronic states", "method": {"name": "r²SCAN, with Löwdin's projections of the states", "program": "our DFT code", "known_error": "In our tests on 61 crystals, our DFT code and VASP agreed within 0.05 eV on a centre and 1 point on a share nine times in ten, but another choice of orbitals often changes a share by 10 to 60% of itself, and typically moves a centre by 0.1 eV, or by 0.3 for an early metal's d and 0.7 for a metal's p."}, "notes": ["Our DFT code projects the states on free atoms' orbitals, made orthogonal by Löwdin's method, and our own script averages over energy, so counts and shares are approximate.", "A shell's centre is the mean energy of the middle 80% of its filled states, over all its element's atoms, and its marks are the means around their 10% and 90% points. Its count includes its share of the bonds, so a formally empty shell has one too.", "What a shell has below the lowest energy that is counted, as in the 2s bands of N, O and F, is left out, so its count can be short.", "Energies are from the valence-band top, and states are counted down to −12 eV. A shell may have gaps between its marks, so its centre is a mean and needn't be a level. Weight in a distant band can pull a mark far out, and the centre too.", "The shares of the highest filled and the lowest empty state are means over any states that are degenerate with them. Those within 0.3 eV can differ, since a flatter band nearby can outweigh that state.", "The rest of the states lies in shells that aren't named, such as most elements' outer s, or in no orbital, as between the atoms. Most metals' empty p shells aren't projected on, so their neighbours' counts and shares take in part of that weight.", "The remaining notes are on the crystal's structure and ground state.", "r²SCAN can choose the wrong magnetic order, or give one to a crystal that really has none."], "caution": "The crystal's structure or ground state is in some doubt; see the notes after the results.", "values": {"filled_shells": {"Ag 4d": {"electrons_per_atom": 9.4, "centre_eV": -2.52, "lower_mark_eV": -5.0, "upper_mark_eV": -1.0}, "Rh 4d": {"electrons_per_atom": 6.6, "centre_eV": -3.5, "lower_mark_eV": -6.7, "upper_mark_eV": -0.2}, "F 2p": {"electrons_per_atom": 5.5, "centre_eV": -3.72, "lower_mark_eV": -5.9, "upper_mark_eV": -1.5}}, "shares_within_0.3_eV_of_the_valence_band_top_percent": {"Rh 4d": 49, "F 2p": 38, "Ag 4d": 11, "the rest": 2}, "shares_within_0.3_eV_of_the_conduction_band_bottom_percent": {"Ag 4d": 50, "F 2p": 35, "Rh 4d": 12, "the rest": 3}, "shares_of_the_highest_filled_state_percent": {"Rh 4d": 56, "F 2p": 41, "Ag 4d": 1, "the rest": 1}, "shares_of_the_lowest_empty_state_percent": {"Ag 4d": 62, "F 2p": 32, "Rh 4d": 1, "the rest": 4}}, "structure": {"cell": {"a": 9.084, "b": 7.367, "c": 4.537, "beta": 85.44}, "sites": [["Ag", "4i", 0.3629, 0, 0.2609], ["Rh", "2a", 0, 0, 0], ["F", "4i", 0.1331, 0, 0.311], ["F", "4i", 0.4067, 0, 0.7509], ["F", "8j", 0.1215, 0.1823, 0.8142]], "relaxed_in": "r²SCAN", "starting_structure": "a calculated one from the Alexandria database"}, "ground_state": {"method": "r²SCAN", "program": "our DFT code", "energy_above_hull_meV_per_atom": 43, "magnetic_order": "antiferromagnetic"}, "notes_on_the_results": {"notes": ["The remaining notes are on the crystal's structure and ground state.", "Without a U, the gap in r²SCAN of a compound with moments on an open d shell can be several times too narrow.", "The ground state leaves out spin–orbit coupling, which is strong on Rh, and can change or remove the moments, and with them the order and any gap."]}, "run_times": {"this_property": ["Our DFT code, r²SCAN single point with density of states (22 atoms, 100 k-points, 600-point k-mesh for the density of states, spin-polarised): 51 s on 16 vCPUs (AMD EPYC)."]}}